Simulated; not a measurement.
{"step": "CH3CCHC* → CH2CCHC* + H*", "face": "ScSi(010)", "about": "Part of a network of reactions for the thermal atomic layer deposition of ScSi on itself. The slab was cut from the crystal at rev-vdW-DF2's lattice (a = 3.975, b = 9.870, c = 3.658 Å), and is 7.6 Å thick, with its lowest 50% of atoms held and Sc and Si outermost. In rev-vdW-DF2 it had the lowest surface energy of 26 endings of 9 low-index faces that aren't polar, each in its smallest cell, at chemical potentials midway between those of the film's equilibria with its two neighbouring solids. In rev-vdW-DF2's tests of this slab with Cl, CO and an adatom, a finer k-mesh than the energies' moved an energy of adsorption by up to 0.01 eV (0.6%), a wider cell (where the site was the same) by 0.007 eV (0.3%), and more held layers by 0.02 eV (1.1%), where the percentages are of those energies' mean size. Its low work function can bring the program's warning of density in the vacuum, but 7.5 Å more vacuum moved the energies of HN(CH₃)₂, CH₃ and Br by at most 0.001 eV (0.1% of their binding).", "method": "Plane-wave PAW DFT in our DFT code. rev-vdW-DF2 made the structures and vibrations, from starts that learned potentials proposed, and r²SCAN+rVV10, optB88-vdW and RPBE are single points on those structures. optB88-vdW is close kin to rev-vdW-DF2, so their agreement shows little, and RPBE has no dispersion, so it binds large fragments too weakly. A star marks what is adsorbed. Each fragment is alone in its cell on a clean face, where a film that grows is crowded and rough. Energies are electronic, with no zero-point energy unless they say so. The slab is Sc32Si32, with its lowest 32 atoms held, in a cell of 1.16 nm² by 25 Å, with a dipole correction. Its k-mesh is 2×2 shifted for structures and 3×3 for energies, which are extrapolated from a Gaussian smearing of 0.2 eV. Each energy had a search for lower electronic states. rev-vdW-DF2's also tested for a magnet, and the other methods have spin only where it found one. Wavenumbers are with the slab held still, so by the reduced mass the stretch of a bond to one of its atoms is too low, by up to about half where that atom is much the lighter. Reactants and products are each at their lowest found, and apart, from runs that aren't among those timed here. Atoms count as bonded within 1.22 times the sum of their covalent radii plus 0.1 Å, and hollows of different stacking aren't told apart.", "search": "The learned potential PET-MAD began 18 scans and 40 guesses with the bonds half made, and refined the lowest, which it also tried at 24 other places. Another learned potential climbed from 32 copies of the lowest tops. DFT tried 4 of the lowest paths, and a lower one may exist. Moves between sites and conformers are taken to be faster than the step. One calculator jumped between all these structures, which is the likely cause of any warning on its trajectory's energy.", "known_errors": ["Against 15 barriers of small molecules on Ru, Rh, Ir and NiAl, derived from measurements (three are those of functionals that match molecular beams, one of them RPBE), the mean absolute error was 0.41 eV (46% of the mean size) in rev-vdW-DF2, 0.50 (55%) in r²SCAN+rVV10, 0.35 (39%) in optB88-vdW and 0.16 (18%) in RPBE. On average rev-vdW-DF2 put the 7 from the gas 0.56 eV (77%) too low, the 5 splittings on the surface 0.29 eV (31%) too low and the 3 recombinations 0.28 eV (22%) too high. In rev-vdW-DF2, 29 differences between them of over 0.2 eV (0.87 on average) were 58% off, and 86% had the right sign. So rev-vdW-DF2 missed our pass mark (0.2 eV and 25%, with differences under 50% off and 85% right in sign). RPBE met it. Trends between faces are barely tested. No measured case had a halogen, a precursor or a large ligand, or was on Mo or a silicide.", "A random 162 steps were searched again on PET-MAD alone, about three times as hard and from another seed. In rev-vdW-DF2 its top was over 0.1 eV lower (about 14% of a typical barrier) in 24, and that much higher in 11. Only 10 of the lower ones were converged saddles that lead to the products, and those were at most 0.5 eV lower.", "As a test of the program alone, VASP made r²SCAN+rVV10 single points on the same structures for 1099 steps of smaller fragments without spin. Its barriers differed from our DFT code's by a mean 0.004 eV (0.6% of their mean size), and by at most 0.03."], "outcome": "The top is a saddle that was converged on DFT's forces, with a negative curvature along its mode. DFT relaxations from its two sides gave the structures before and after it. Those could stop at 0.05 eV/Å, so either may be a shelf and no true minimum.", "top_above_the_reactants_eV": {"rev-vdW-DF2": 1.16, "r²SCAN+rVV10": 1.26, "optB88-vdW": 1.15, "RPBE": 1.31, "range": "0.16 eV, 13% of their mean size (0.11 eV without RPBE)"}, "reaction_energy_eV": {"rev-vdW-DF2": 0.42, "r²SCAN+rVV10": 0.5, "optB88-vdW": 0.41, "RPBE": 0.54, "range": "0.13 eV, 28% of their mean size (0.09 eV without RPBE)", "signs": "agree"}, "rates": {"about": "By transition-state theory, at kT/h over the highest in free energy of the top and the two sides, with no tunnelling, diffusion or count of equivalent paths. Where two fragments meet, a constant is per site, and is to be multiplied by both coverages. The adsorbate's atoms vibrate harmonically on a rigid slab, with imaginary modes and those under 50 cm⁻¹ raised to that, which understates the entropy of what is loosely bound.", "°C": [200, 300, 400], "forward": {"rev-vdW-DF2_zero_point_change_to_the_top_eV": -0.17, "rev-vdW-DF2_prefactor_over_the_top_at_300_°C_per_s": "2.3e+12", "log10_rate_constant_per_s": {"rev-vdW-DF2": [1.8, 3.7, 5.0], "r²SCAN+rVV10": [0.6, 2.7, 4.2], "optB88-vdW": [1.9, 3.7, 5.1], "RPBE": [0.1, 2.3, 3.8], "range": [1.8, 1.4, 1.3], "range_without_RPBE": [1.3, 1.0, 0.9]}}, "backward": {"rev-vdW-DF2_zero_point_change_to_the_top_eV": 0.0, "rev-vdW-DF2_prefactor_over_the_top_at_300_°C_per_s": "8.3e+12", "log10_rate_constant_per_s": {"rev-vdW-DF2": [5.0, 6.4, 7.4], "r²SCAN+rVV10": [4.7, 6.2, 7.2], "optB88-vdW": [5.1, 6.5, 7.4], "RPBE": [4.7, 6.1, 7.2], "range": [0.4, 0.4, 0.2], "range_without_RPBE": [0.4, 0.3, 0.2]}}}, "in_rev-vdW-DF2": {"apart": {"CH3CCHC*": "C to 2 Sc and 1 Si; C to 2 Sc", "CH2CCHC*": "C to 2 Sc and 1 Si; C to 1 Sc (×2); C to 2 Sc", "H*": "H to 2 Sc"}, "along_the_path": {"before": {"eV_against_the_top_on_the_structures_mesh": -1.16, "parting_C5–H8_Å": 1.11, "bonded": "C to 2 Sc and 1 Si; C to 2 Sc"}, "top": {"eV_against_the_top_on_the_structures_mesh": 0.0, "parting_C5–H8_Å": 1.96, "bonded": "C to 2 Sc and 1 Si; C to 2 Sc; C to 1 Sc; H to 1 Sc"}, "after": {"eV_against_the_top_on_the_structures_mesh": -0.54, "parting_C5–H8_Å": 3.21, "bonded": "C to 2 Sc and 1 Si; C to 2 Sc; C to 1 Sc; H to 2 Sc"}}, "at_the_top": {"bonds_to_the_slab_Å": {"C1–Si(s)": [1.95], "C1–Sc(s)": [2.29, 2.3], "C4–Sc(s)": [2.36, 2.43], "C5–Sc(s)": [2.6], "H8–Sc(s)": [1.92]}, "own_bonds_Å": {"C1–C2": 1.39, "C2–H3": 1.11, "C2–C4": 1.44, "C4–C5": 1.39, "C5–H6": 1.1, "C5–H7": 1.09}, "bader_charge_e": -2.39, "bader_charges_e": {"C1": -1.28, "C2": -0.07, "H3": 0.01, "C4": -0.53, "C5": -0.11, "H6": 0.02, "H7": 0.0, "H8": -0.43}, "work_function_eV": {"clean": 2.93, "with_it": 3.34}, "d_band_centre_of_the_bonded_atoms_when_clean_eV": 1.38, "largest_move_of_a_slab_atom_Å": 0.29, "wavenumbers_cm-1": "642i 138 139 184 255 270 346 386 448 480 634 794 876 933 950 1109 1179 1267 1312 1362 1446 2890 2980 3051", "structure_Å": "C1 0.00 0.00 1.08; C2 0.69 -0.68 2.08; H3 0.41 -0.49 3.13; C4 1.78 -1.60 1.83; C5 2.92 -1.47 2.61; H6 2.95 -0.83 3.50; H7 3.73 -2.20 2.56; H8 4.07 -0.08 1.85; Si(s) 0.61 -0.51 -0.70; Sc(s) 0.28 2.06 0.09; Sc(s) -2.01 -0.47 0.07; Sc(s) 0.94 -3.07 0.19; Sc(s) 3.27 -0.59 0.18"}}, "run_times": ["a search for a fragment's poses with the learned potential PET-MAD (72 atoms): 710 s on 16 vCPUs (Intel Xeon).", "a search for a step's saddles with the learned potential PET-MAD (72 atoms): 1,264 s on 16 vCPUs (Intel Xeon).", "rev-vdW-DF2 search for a saddle and its ends in our DFT code, with the learned potential PET-MAD choosing the steps, 2 runs (72 atoms): 435 to 2,182 s each on 16 vCPUs (Intel Xeon).", "rev-vdW-DF2 relaxation of a slab in our DFT code (64 atoms): 66 s on 16 vCPUs (Intel Xeon).", "rev-vdW-DF2 single point on a slab in our DFT code, with a search for lower electronic states, 3 runs (64 to 72 atoms): 26 to 242 s each on 16 vCPUs (AMD EPYC, Intel Xeon).", "r²SCAN+rVV10 single point on a slab in our DFT code, with a search for lower electronic states, 2 runs (64 to 72 atoms): 99 to 137 s each on 16 vCPUs (AMD EPYC).", "optB88-vdW single point on a slab in our DFT code, with a search for lower electronic states, 2 runs (64 to 72 atoms): 34 to 86 s each on 16 vCPUs (AMD EPYC).", "RPBE single point on a slab in our DFT code, with a search for lower electronic states, 2 runs (64 to 72 atoms): 48 to 65 s each on 16 vCPUs (Intel Xeon).", "searches for saddles and their ends with a learned potential, and not DFT (72 atoms): 38 s on one shared H100.", "rev-vdW-DF2 force constants of an adsorbate by finite differences in our DFT code, 2 runs (72 atoms): 289 to 455 s each on 16 vCPUs (AMD EPYC)."]}